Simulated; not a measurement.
{"formula": "CrO3", "space_group": "Ama2", "property": "point defect", "of": {"defect": "O vacancy", "site": ["O", "4b", 0.25, 0.2778, 0.1313]}, "method": {"name": "DD-RSH-CAM supercell at one k-point, with the atoms held where r²SCAN+rVV10 left them after a search in PBEsol, and corrected for its size", "program": "VASP 6.6.1, with our DFT code for the band gap and the permittivities, and pydefect 0.10.1 for the correction", "known_error": "Seven anion vacancies' levels were 0.2 eV from measured ones on average."}, "notes": ["Charges from +2 to 0 were calculated, in a supercell of 64 atoms whose images lie 10.0 Å apart. There, at one mean-value k-point, away from Γ, VASP relaxed seven defect structures with PBEsol, and then, with r²SCAN+rVV10, the best at each charge that the defect held. A relaxation stops, often at its first step in the second functional, once it is predicted to gain under 4 meV more in the first or 8 meV in the second, and that gain is counted. One that runs out of steps may have up to 50 meV left. The size correction (after Kumagai and Oba) uses a static permittivity of 3.9 to 11.0 by axis. Of two sites it is on the one that is lowest at a charge of +2, by 0.33 eV in PBEsol. Its other charges were started only there, and on another site its levels may differ.", "VASP then ran DD-RSH-CAM on three of the defect's structures and on the perfect cell, with the atoms held. Those are the states that were stable in r²SCAN or might become so, and the hybrid hasn't tested any other charge. The valence-band top is the perfect cell's highest level, moved by r²SCAN's step from its k-point to the true top, and the gap of 5.0 eV is DD-RSH-CAM's by our DFT code. DD-RSH-CAM's share of exact exchange falls from 100% at short range to 25% at long range, which is the inverse of the crystal's electronic permittivity, and is half way between at 0.4 Å. Where a band edge is made of d levels whose shell isn't full, DD-RSH-CAM's gap can be far too wide: by 1 to 3 eV in the monoxides from MnO to NiO (Liu et al., 2020, J. Phys.: Condens. Matter 32, 015502). In our tests it is 0.7 eV too wide in TiO₂, whose shell is empty, and in LiCoO₂, whose cobalt has no moment, it is 6.5 eV where HSE06 gives 4.2.", "The remaining notes are on the crystal's structure and ground state.", "The gap in r²SCAN+rVV10 is typically 20 to 30% too narrow, by our tests."], "caution": "Some of these results are doubtful; see the notes after them.", "structure": {"cell": {"a": 5.684, "b": 8.253, "c": 4.683}, "sites": [["Cr", "4b", 0.25, 0.1033, 0], ["O", "4a", 0, 0, 0.1158], ["O", "4b", 0.25, 0.1192, 0.6679], ["O", "4b", 0.25, 0.2778, 0.1313]], "relaxed_in": "r²SCAN+rVV10", "starting_structure": "a calculated one from the Materials Project"}, "values": {"host_band_gap_eV": 5.0, "stable_charges": null, "transition_levels": [{"charges": "+1/0", "above_valence_band_eV": null, "below_conduction_band_eV": null}]}, "ground_state": {"method": "r²SCAN+rVV10", "program": "our DFT code", "energy_above_hull_meV_per_atom": 43, "magnetic_order": "none"}, "notes_on_the_results": {"notes": ["As the Fermi level rises through the gap, the defect's charge seems to go from +1 to 0. (+1/0) isn't settled: at a charge of 0, a further electron may well be held like the one before it, but this method can't show by how much. It isn't known whether the defect can turn negative.", "Counting from the valence-band top, the study from r²SCAN+rVV10's energies, in HSE06's gap of 3.4 eV, has (+2/+1) at 0.95 eV; (+1/0) at 3.29 eV. That puts (+2/+1) 2.46 eV and (+1/0) 0.12 eV below HSE06's conduction-band bottom. Not all of that study's levels are settled.", "At a charge of +1, with one unpaired electron, one O atom nearby moves 2.1 Å, into the empty site (so that the vacancy is then on that atom's site), and then has 1 Cr at 1.55 Å.", "At a charge of +1, DD-RSH-CAM leaves a force of 5.4 eV/Å, net of any in the perfect cell, on an atom, so that state might gain up to some tenths of an eV by relaxing.", "It didn't settle on every site, so a lower one may have been missed. At a charge of +1 the host's own atoms have taken moments in the hybrid, which the runs without spin lack. That can make it far too stable, so these levels and energies can't be trusted.", "These further numbers aren't settled. By DD-RSH-CAM's own states, at +2, +1 and 0, (+1/0) lies 1.51 eV inside the conduction band.", "At a charge of +1 the vacancy has moved from the site that is named to a neighbouring one, which may be of another kind. Only the nearest neighbours are listed, so longer bonds may be left out."]}, "run_times": {"this_property": ["Our DFT code, r²SCAN DFPT permittivity and Born charges with their ground state (8 atoms, 144 k-points, further k-points of its own for the field's response): 9 s on 16 vCPUs (AMD EPYC).", "Our DFT code, RPA@r²SCAN dielectric matrix at one q-point with its ground state (8 atoms, 6 k-points, 986 empty bands, 150 eV screening cutoff): 20 s on 16 vCPUs (Intel Xeon).", "Our DFT code, DD-RSH-CAM single point (8 atoms, 90 k-points): 41 s on 16 vCPUs (AMD EPYC).", "Our DFT code, DD-RSH-CAM's screened stand-in single point with band energies (8 atoms, 90 k-points, bands at 2 k-points): 52 s on 16 vCPUs (AMD EPYC).", "Our DFT code, r²SCAN single point, 2 runs (8 atoms): 6 s (90 k-points) and 12 s (384 k-points) on 4 vCPUs (AMD EPYC).", "Our DFT code, r²SCAN single point with band energies, 3 runs (8 atoms, 90 k-points): from 8 s (bands at 34 k-points) to 14 s (bands at 103 k-points) on 4 vCPUs (AMD EPYC), summing to 33 s.", "Our DFT code, HSE06 single point with band energies (8 atoms, 90 k-points, bands at 2 k-points): 33 s on 16 vCPUs (AMD EPYC).", "Our DFT code, r²SCAN single point with band energies (8 atoms, 180 k-points, bands at 4 k-points): 7 s on 4 vCPUs (AMD EPYC).", "Our DFT code, r²SCAN DFPT Γ-point phonons, permittivity and Born charges with their ground state (8 atoms, 144 k-points, further k-points of its own for the field's response): 13 s on 16 vCPUs (AMD EPYC).", "pydefect, finite-size charge corrections, 10 runs: 2 to 4 s each on 4 vCPUs (AMD EPYC), summing to 24 s.", "Its runs, timed or not, include those on the perfect crystal, and the semilocal search for the defect's structures."]}}